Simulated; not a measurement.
{"series": "Ir on Bi's site in different crystals", "what_changes": "the host, in order of its band gap", "about": "These values are gathered from the members' own records, and the series may have further members that aren't given here. A pair of members is compared in the methods that have both. The methods disagree on it if two put it in opposite orders, each by more than any stated margin, and it's otherwise too close to tell if one is within that margin. Signs are counted likewise. A percentage is null where the mean size is within the margin. Agreement between methods doesn't show that they're right.", "quantities": [{"quantity": "the donor level, at which it stops being positive, in eV below the conduction-band bottom", "methods_and_checks": ["Each member is one guest atom in a supercell at one k-point, corrected for the cell's size, and usually by a larger cell in r²SCAN, which in narrow gaps has four. With VASP its structures were searched for in PBEsol and relaxed in r²SCAN, with rVV10 where that is named. The hybrids HSE06 and DD-RSH-CAM, in our DFT code, start mainly from those and from each other's, and r²SCAN's levels are set against HSE06's band edges, so the three aren't independent. Spin–orbit coupling is left out. Where an element has several sites, members may be on different ones. A value that isn't settled is left out, and the members' own records have further doubts. On 104 measured levels r²SCAN was 14% of the gap off on average, which passed our mark. It missed on 3d metals on a site and in Ge. On 105 measured levels HSE06 was 13% of the gap off on average, which passed our mark. It missed on 3d metals on a site, on interstitials and in Ge. On 98 measured levels DD-RSH-CAM was 16% of the gap off on average, which passed our mark. It missed on 3d metals on a site, on interstitials, in Ge, on single acceptors, on interstitial hydrogen and on 3d metals. The tests of the method as it's run here weren't blind: the calculation, and our rules for which values count, were refined after results on those cases had been seen, though nothing was fitted to them. In earlier blind tests against measurement, all three passed our mark on hydrogen and missed it on single donors, and r²SCAN passed it on 3d metals and missed it on single acceptors. A level in the gap is never negative, so the tally of signs says nothing here."], "members": [{"member": "BiSbTe3 (P2/m)", "note": "None was found in each method."}, {"member": "Bi2Se3 (R-3m)", "note": "None was found in HSE06 and DD-RSH-CAM.", "r²SCAN+rVV10": 0.74}, {"member": "Bi2Te3 (R-3m)", "note": "None was found in each method."}, {"member": "SrBi2Ta2O9 (Cmc2_1)", "note": "It isn't settled in DD-RSH-CAM.", "r²SCAN": 1.78, "HSE06": 1.92}]}, {"quantity": "formation energy from the elements at 0 K, with the Fermi level in mid-gap, in eV", "methods_and_checks": ["The guest comes from its element at 0 K, and any atom that it replaces returns to its own, so no compound limits their chemical potentials. The Fermi level is in the middle of HSE06's gap, and each method has its own lowest charge there. The elements have r²SCAN's structures and magnetic orders in each method, but for weak moments and moves worth under 0.05 eV, and any change that r²SCAN found in a larger supercell is added in each. Unless it's noted otherwise, the r²SCAN and rev-vdW-DF2 values are VASP's, shifted by our DFT code's difference from it on single points in r²SCAN. The HSE06 value comes from the same code and supercells as its levels, with no dispersion forces. The rev-vdW-DF2 value comes from single points in VASP on r²SCAN's structures and spins, at each charge within 0.5 eV of the lowest in r²SCAN. HSE06's and rev-vdW-DF2's formation energies haven't been checked against measurements."], "members": [{"member": "BiSbTe3 (P2/m)", "note": "HSE06's value rests on elemental Ir, and a hybrid is poorly suited to a metal with partly filled d bands.", "r²SCAN+rVV10": 0.73, "HSE06": 0.19, "rev-vdW-DF2": 0.81}, {"member": "Bi2Se3 (R-3m)", "note": "HSE06's value rests on elemental Ir, and a hybrid is poorly suited to a metal with partly filled d bands.", "r²SCAN+rVV10": 1.25, "HSE06": 0.61, "rev-vdW-DF2": 1.27}, {"member": "Bi2Te3 (R-3m)", "note": "HSE06's value rests on elemental Ir, and a hybrid is poorly suited to a metal with partly filled d bands.", "r²SCAN+rVV10": 0.93, "HSE06": 0.36, "rev-vdW-DF2": 1.07}, {"member": "SrBi2Ta2O9 (Cmc2_1)", "note": "The charge in mid-gap is +1 in r²SCAN, 0 in HSE06, +1 in rev-vdW-DF2. HSE06's value rests on elemental Ir, and a hybrid is poorly suited to a metal with partly filled d bands. The shift of VASP's values is 0.21 eV downwards.", "r²SCAN": 3.53, "HSE06": 3.14, "rev-vdW-DF2": 3.83}], "agreement": {"margin": 0.1, "all methods": {"on_each_member's_sign": {"agree": 4, "disagree": 0}, "on_each_pair's_order": {"agree": 6, "disagree": 0}}, "rev-vdW-DF2 against HSE06": {"on_each_member's_sign": {"agree": 4, "disagree": 0}, "on_each_pair's_order": {"agree": 6, "disagree": 0}, "mean_difference": 0.67, "mean_absolute_difference_as_percent_of_the_mean_size": 62.3, "mean_absolute_difference_in_changes_between_members_as_percent_of_their_mean_size": 3.3}, "r²SCAN+rVV10 against HSE06": {"on_each_member's_sign": {"agree": 3, "disagree": 0}, "on_each_pair's_order": {"agree": 3, "disagree": 0}, "mean_difference": 0.583, "mean_absolute_difference_as_percent_of_the_mean_size": 150.9, "mean_absolute_difference_in_changes_between_members_as_percent_of_their_mean_size": 23.8}}}]}